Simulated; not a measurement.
{"formula": "AgFe(SeO3)2", "space_group": "Pna2_1", "property": "infrared spectrum", "method": {"name": "r²SCAN+U (U = 2.5 eV on Fe), from the harmonic vibrations at Γ and the Born charges, with those charges from Berry phases, and with the electronic permittivity in HSE06", "program": "dft", "known_error": "In our tests of r²SCAN on 200 measured infrared and Raman lines of 41 crystals, half of the frequencies were within 1.6% and nine in ten within 7%, soft ones worst, but no intensity was compared with a measurement; none of those tests was on a magnet."}, "notes": ["In our tests HSE06's electronic permittivity was 5% below the measured one in MnO, and 7 to 25% below PBEsol+U's in four oxides.", "By symmetry, the optical modes are 30A2, seen in Raman spectra alone; and 29A1 + 29B1 + 29B2, seen in both Raman and infrared spectra.", "Only a few kinds of bond are examined in naming a mode's motion, so it may also stretch others.", "The lines are at their harmonic, transverse frequencies. Stability away from Γ wasn't calculated. Intensities are areas, averaged over directions and for a mole of the formula as it's written. A relative one has the largest as 100, and is null where symmetry forbids the line. Brackets give the direction of the field that is absorbed. Only the main shares of the kinetic energy are given.", "The remaining notes are on the crystal's structure and ground state.", "In our tests on oxides, the gap in r²SCAN with a U missed measured ones by 0.5 eV on average, and was about as often too wide as too narrow.", "r²SCAN+U can choose the wrong magnetic order, or give one to a crystal that really has none."], "structure": {"cell": {"a": 13.939, "b": 5.279, "c": 7.684}, "sites": [["Ag", "4a", 0.1202, 0.1247, 0], ["Fe", "4a", 0.1263, 0.7949, 0.4857], ["Se", "4a", 0.0276, 0.3071, 0.6689], ["Se", "4a", 0.2218, 0.2763, 0.3058], ["O", "4a", 0.0109, 0.5821, 0.5554], ["O", "4a", 0.037, 0.0953, 0.5004], ["O", "4a", 0.0869, 0.7585, 0.2314], ["O", "4a", 0.164, 0.8396, 0.7403], ["O", "4a", 0.2145, 0.4895, 0.4752], ["O", "4a", 0.2396, 1.0012, 0.4145]], "relaxed_in": "r²SCAN+U (U = 2.5 eV on Fe)", "starting_structure": "a measured one from the Crystallography Open Database"}, "values": {"infrared_active_lines": 87, "strongest_line_cm-1": 650, "its_intensity_km_per_mol": 1645, "total_intensity_km_per_mol": 7328, "highest_polar_longitudinal_frequency_cm-1": 821, "lines": [{"frequency_cm-1": 30, "symmetry": "A1 (∥ c)", "relative_intensity": 0, "raman_active": true, "kinetic_energy": "Ag 56%, Se 24%"}, {"frequency_cm-1": 34, "symmetry": "A2", "relative_intensity": null, "raman_active": true, "kinetic_energy": "Ag 80%"}, {"frequency_cm-1": 36, "symmetry": "B1 (∥ a)", "relative_intensity": 0, "raman_active": true, "kinetic_energy": "Ag 58%, Se 23%"}, {"frequency_cm-1": 43, "symmetry": "B2 (∥ b)", "relative_intensity": 0, "raman_active": true, "kinetic_energy": "Ag 54%, Se 26%, O 15%"}, {"frequency_cm-1": 52, "symmetry": "B2 (∥ b)", "relative_intensity": 0, "raman_active": true, "kinetic_energy": "Ag 82%"}, {"frequency_cm-1": 54, "symmetry": "A1 (∥ c)", "relative_intensity": 0, "raman_active": true, "kinetic_energy": "Ag 46%, Se 29%, O 16%"}, {"frequency_cm-1": 60, "symmetry": "A2", "relative_intensity": null, "raman_active": true, "kinetic_energy": "Ag 80%"}, {"frequency_cm-1": 61, "symmetry": "B1 (∥ a)", "relative_intensity": 0, "raman_active": true, "kinetic_energy": "Ag 46%, Se 25%, O 19%"}, {"frequency_cm-1": 64, "symmetry": "B1 (∥ a)", "relative_intensity": 0, "raman_active": true, "kinetic_energy": "Ag 84%"}, {"frequency_cm-1": 66, "symmetry": "A1 (∥ c)", "relative_intensity": 0, "raman_active": true, "kinetic_energy": "Ag 52%, Se 25%"}, {"frequency_cm-1": 74, "symmetry": "A2", "relative_intensity": null, "raman_active": true, "kinetic_energy": "Se 42%, Ag 23%, O 23%", "motion": "shifts SeO₃ groups"}, {"frequency_cm-1": 84, "symmetry": "B2 (∥ b)", "relative_intensity": 0, "raman_active": true, "kinetic_energy": "Ag 41%, O 28%, Se 26%"}, {"frequency_cm-1": 86, "symmetry": "A2", "relative_intensity": null, "raman_active": true, "kinetic_energy": "Se 44%, O 31%", "motion": "shifts SeO₃ groups"}, {"frequency_cm-1": 87, "symmetry": "A1 (∥ c)", "relative_intensity": 0, "raman_active": true, "kinetic_energy": "Ag 71%"}, {"frequency_cm-1": 93, "symmetry": "B2 (∥ b)", "relative_intensity": 0, "raman_active": true, "kinetic_energy": "Se 46%, O 24%, Ag 19%", "motion": "shifts SeO₃ groups"}, {"frequency_cm-1": 96, "symmetry": "A2", "relative_intensity": null, "raman_active": true, "kinetic_energy": "Ag 50%, Se 27%, O 18%"}, {"frequency_cm-1": 100, "symmetry": "B2 (∥ b)", "relative_intensity": 0, "raman_active": true, "kinetic_energy": "Se 40%, O 25%, Ag 20%", "motion": "shifts SeO₃ groups"}, {"frequency_cm-1": 107, "symmetry": "A2", "relative_intensity": null, "raman_active": true, "kinetic_energy": "Se 50%, O 27%", "motion": "shifts SeO₃ groups"}, {"frequency_cm-1": 109, "symmetry": "B1 (∥ a)", "relative_intensity": 0, "raman_active": true, "kinetic_energy": "Ag 46%, Se 36%"}, {"frequency_cm-1": 111, "symmetry": "B2 (∥ b)", "relative_intensity": 0, "raman_active": true, "kinetic_energy": "Se 48%, O 37%", "motion": "shifts SeO₃ groups"}, {"frequency_cm-1": 112, "symmetry": "A1 (∥ c)", "relative_intensity": 0, "raman_active": true, "kinetic_energy": "Se 50%, O 41%", "motion": "shifts SeO₃ groups"}, {"frequency_cm-1": 122, "symmetry": "B1 (∥ a)", "relative_intensity": 0, "raman_active": true, "kinetic_energy": "Se 59%, O 36%", "motion": "shifts SeO₃ groups"}, {"frequency_cm-1": 125, "symmetry": "A1 (∥ c)", "relative_intensity": 0, "raman_active": true, "kinetic_energy": "Se 51%, O 35%", "motion": "shifts SeO₃ groups"}, {"frequency_cm-1": 128, "symmetry": "A2", "relative_intensity": null, "raman_active": true, "kinetic_energy": "Se 51%, O 34%", "motion": "shifts SeO₃ groups"}, {"frequency_cm-1": 128, "symmetry": "B1 (∥ a)", "relative_intensity": 0, "raman_active": true, "kinetic_energy": "Se 65%, O 27%", "motion": "shifts SeO₃ groups"}, {"frequency_cm-1": 138, "symmetry": "B1 (∥ a)", "relative_intensity": 0, "raman_active": true, "kinetic_energy": "O 90%", "motion": "turns SeO₃ groups"}, {"frequency_cm-1": 138, "symmetry": "A2", "relative_intensity": null, "raman_active": true, "kinetic_energy": "Se 60%, O 21%", "motion": "shifts SeO₃ groups"}, {"frequency_cm-1": 140, "symmetry": "B2 (∥ b)", "relative_intensity": 0, "raman_active": true, "kinetic_energy": "O 45%, Se 39%, Ag 15%", "motion": "shifts SeO₃ groups"}, {"frequency_cm-1": 141, "symmetry": "A1 (∥ c)", "relative_intensity": 0, "raman_active": true, "kinetic_energy": "O 51%, Se 41%"}, {"frequency_cm-1": 145, "symmetry": "B2 (∥ b)", "relative_intensity": 0, "raman_active": true, "kinetic_energy": "O 71%, Se 16%", "motion": "turns SeO₃ groups"}, {"frequency_cm-1": 157, "symmetry": "A1 (∥ c)", "relative_intensity": 0, "raman_active": true, "kinetic_energy": "Se 66%, O 29%", "motion": "shifts SeO₃ groups"}, {"frequency_cm-1": 157, "symmetry": "B1 (∥ a)", "relative_intensity": 1, "raman_active": true, "kinetic_energy": "Se 54%, O 32%", "motion": "shifts SeO₃ groups"}, {"frequency_cm-1": 161, "symmetry": "B2 (∥ b)", "relative_intensity": 0, "raman_active": true, "kinetic_energy": "Se 51%, O 33%, Ag 16%", "motion": "shifts SeO₃ groups"}, {"frequency_cm-1": 162, "symmetry": "B1 (∥ a)", "relative_intensity": 0, "raman_active": true, "kinetic_energy": "O 54%, Se 41%"}, {"frequency_cm-1": 162, "symmetry": "A2", "relative_intensity": null, "raman_active": true, "kinetic_energy": "O 65%, Se 27%", "motion": "turns SeO₃ groups"}, {"frequency_cm-1": 170, "symmetry": "A1 (∥ c)", "relative_intensity": 2, "raman_active": true, "kinetic_energy": "O 33%, Se 29%, Ag 19%"}, {"frequency_cm-1": 175, "symmetry": "A2", "relative_intensity": null, "raman_active": true, "kinetic_energy": "Se 49%, O 40%", "motion": "shifts SeO₃ groups"}, {"frequency_cm-1": 179, "symmetry": "B2 (∥ b)", "relative_intensity": 0, "raman_active": true, "kinetic_energy": "O 51%, Se 39%"}, {"frequency_cm-1": 180, "symmetry": "B1 (∥ a)", "relative_intensity": 1, "raman_active": true, "kinetic_energy": "Se 48%, O 37%"}, {"frequency_cm-1": 182, "symmetry": "A1 (∥ c)", "relative_intensity": 0, "raman_active": true, "kinetic_energy": "O 67%, Se 27%", "motion": "turns SeO₃ groups"}, {"frequency_cm-1": 192, "symmetry": "B1 (∥ a)", "relative_intensity": 2, "raman_active": true, "kinetic_energy": "Fe 57%, O 35%"}, {"frequency_cm-1": 194, "symmetry": "A2", "relative_intensity": null, "raman_active": true, "kinetic_energy": "O 73%, Se 22%", "motion": "turns SeO₃ groups"}, {"frequency_cm-1": 201, "symmetry": "A1 (∥ c)", "relative_intensity": 0, "raman_active": true, "kinetic_energy": "O 62%, Se 18%, Fe 17%", "motion": "turns SeO₃ groups"}, {"frequency_cm-1": 206, "symmetry": "B2 (∥ b)", "relative_intensity": 0, "raman_active": true, "kinetic_energy": "O 68%, Fe 21%", "motion": "turns SeO₃ groups"}, {"frequency_cm-1": 206, "symmetry": "A2", "relative_intensity": null, "raman_active": true, "kinetic_energy": "O 64%, Fe 19%", "motion": "turns SeO₃ groups"}, {"frequency_cm-1": 211, "symmetry": "B2 (∥ b)", "relative_intensity": 1, "raman_active": true, "kinetic_energy": "O 64%, Se 20%, Fe 15%", "motion": "turns SeO₃ groups"}, {"frequency_cm-1": 220, "symmetry": "A1 (∥ c)", "relative_intensity": 5, "raman_active": true, "kinetic_energy": "O 88%", "motion": "turns SeO₃ groups"}, {"frequency_cm-1": 221, "symmetry": "A2", "relative_intensity": null, "raman_active": true, "kinetic_energy": "O 57%, Fe 35%"}, {"frequency_cm-1": 222, "symmetry": "B1 (∥ a)", "relative_intensity": 1, "raman_active": true, "kinetic_energy": "O 78%", "motion": "turns SeO₃ groups"}, {"frequency_cm-1": 227, "symmetry": "B2 (∥ b)", "relative_intensity": 0, "raman_active": true, "kinetic_energy": "Fe 54%, O 29%, Se 16%"}, {"frequency_cm-1": 229, "symmetry": "A2", "relative_intensity": null, "raman_active": true, "kinetic_energy": "O 52%, Fe 36%"}, {"frequency_cm-1": 233, "symmetry": "A1 (∥ c)", "relative_intensity": 1, "raman_active": true, "kinetic_energy": "O 73%, Fe 17%", "motion": "turns SeO₃ groups"}, {"frequency_cm-1": 237, "symmetry": "B1 (∥ a)", "relative_intensity": 0, "raman_active": true, "kinetic_energy": "O 59%, Fe 31%", "motion": "turns SeO₃ groups"}, {"frequency_cm-1": 241, "symmetry": "A2", "relative_intensity": null, "raman_active": true, "kinetic_energy": "O 90%", "motion": "turns SeO₃ groups"}, {"frequency_cm-1": 245, "symmetry": "A1 (∥ c)", "relative_intensity": 11, "raman_active": true, "kinetic_energy": "Fe 61%, O 29%"}, {"frequency_cm-1": 248, "symmetry": "A2", "relative_intensity": null, "raman_active": true, "kinetic_energy": "Fe 64%, O 29%"}, {"frequency_cm-1": 251, "symmetry": "B1 (∥ a)", "relative_intensity": 4, "raman_active": true, "kinetic_energy": "O 51%, Fe 31%"}, {"frequency_cm-1": 253, "symmetry": "B2 (∥ b)", "relative_intensity": 4, "raman_active": true, "kinetic_energy": "O 86%", "motion": "turns SeO₃ groups"}, {"frequency_cm-1": 262, "symmetry": "B1 (∥ a)", "relative_intensity": 0, "raman_active": true, "kinetic_energy": "O 50%, Fe 47%"}, {"frequency_cm-1": 265, "symmetry": "A1 (∥ c)", "relative_intensity": 0, "raman_active": true, "kinetic_energy": "O 48%, Fe 45%"}, {"frequency_cm-1": 265, "symmetry": "B2 (∥ b)", "relative_intensity": 45, "raman_active": true, "kinetic_energy": "Fe 55%, O 40%"}, {"frequency_cm-1": 280, "symmetry": "A1 (∥ c)", "relative_intensity": 3, "raman_active": true, "kinetic_energy": "O 79%", "motion": "turns SeO₃ groups"}, {"frequency_cm-1": 292, "symmetry": "B2 (∥ b)", "relative_intensity": 4, "raman_active": true, "kinetic_energy": "O 59%, Fe 33%"}, {"frequency_cm-1": 297, "symmetry": "A1 (∥ c)", "relative_intensity": 15, "raman_active": true, "kinetic_energy": "O 70%, Fe 24%"}, {"frequency_cm-1": 300, "symmetry": "B1 (∥ a)", "relative_intensity": 17, "raman_active": true, "kinetic_energy": "O 70%, Fe 26%"}, {"frequency_cm-1": 304, "symmetry": "A2", "relative_intensity": null, "raman_active": true, "kinetic_energy": "O 65%, Fe 28%"}, {"frequency_cm-1": 335, "symmetry": "A2", "relative_intensity": null, "raman_active": true, "kinetic_energy": "O 86%"}, {"frequency_cm-1": 335, "symmetry": "B1 (∥ a)", "relative_intensity": 0, "raman_active": true, "kinetic_energy": "O 95%"}, {"frequency_cm-1": 337, "symmetry": "B2 (∥ b)", "relative_intensity": 2, "raman_active": true, "kinetic_energy": "O 82%"}, {"frequency_cm-1": 384, "symmetry": "A1 (∥ c)", "relative_intensity": 0, "raman_active": true, "kinetic_energy": "O 91%", "motion": "bends SeO₃ groups"}, {"frequency_cm-1": 390, "symmetry": "A2", "relative_intensity": null, "raman_active": true, "kinetic_energy": "O 90%", "motion": "bends SeO₃ groups"}, {"frequency_cm-1": 393, "symmetry": "B2 (∥ b)", "relative_intensity": 3, "raman_active": true, "kinetic_energy": "O 89%", "motion": "bends SeO₃ groups"}, {"frequency_cm-1": 396, "symmetry": "B1 (∥ a)", "relative_intensity": 0, "raman_active": true, "kinetic_energy": "O 86%", "motion": "bends SeO₃ groups"}, {"frequency_cm-1": 398, "symmetry": "A2", "relative_intensity": null, "raman_active": true, "kinetic_energy": "O 89%", "motion": "bends SeO₃ groups"}, {"frequency_cm-1": 399, "symmetry": "B1 (∥ a)", "relative_intensity": 6, "raman_active": true, "kinetic_energy": "O 79%", "motion": "bends SeO₃ groups"}, {"frequency_cm-1": 400, "symmetry": "A1 (∥ c)", "relative_intensity": 3, "raman_active": true, "kinetic_energy": "O 88%", "motion": "bends SeO₃ groups"}, {"frequency_cm-1": 404, "symmetry": "B2 (∥ b)", "relative_intensity": 1, "raman_active": true, "kinetic_energy": "O 79%", "motion": "stretches Fe–O"}, {"frequency_cm-1": 408, "symmetry": "B2 (∥ b)", "relative_intensity": 1, "raman_active": true, "kinetic_energy": "O 88%", "motion": "bends SeO₃ groups"}, {"frequency_cm-1": 410, "symmetry": "A2", "relative_intensity": null, "raman_active": true, "kinetic_energy": "O 82%", "motion": "bends SeO₃ groups"}, {"frequency_cm-1": 412, "symmetry": "A1 (∥ c)", "relative_intensity": 3, "raman_active": true, "kinetic_energy": "O 87%", "motion": "bends SeO₃ groups"}, {"frequency_cm-1": 426, "symmetry": "B1 (∥ a)", "relative_intensity": 0, "raman_active": true, "kinetic_energy": "O 92%", "motion": "bends SeO₃ groups"}, {"frequency_cm-1": 439, "symmetry": "A1 (∥ c)", "relative_intensity": 10, "raman_active": true, "kinetic_energy": "O 81%", "motion": "bends SeO₃ groups"}, {"frequency_cm-1": 444, "symmetry": "B1 (∥ a)", "relative_intensity": 0, "raman_active": true, "kinetic_energy": "O 85%", "motion": "bends SeO₃ groups"}, {"frequency_cm-1": 447, "symmetry": "A2", "relative_intensity": null, "raman_active": true, "kinetic_energy": "O 85%", "motion": "bends SeO₃ groups"}, {"frequency_cm-1": 452, "symmetry": "B2 (∥ b)", "relative_intensity": 1, "raman_active": true, "kinetic_energy": "O 84%", "motion": "bends SeO₃ groups"}, {"frequency_cm-1": 501, "symmetry": "A2", "relative_intensity": null, "raman_active": true, "kinetic_energy": "O 81%, Se 17%", "motion": "bends SeO₃ groups"}, {"frequency_cm-1": 502, "symmetry": "B2 (∥ b)", "relative_intensity": 0, "raman_active": true, "kinetic_energy": "O 81%, Se 17%", "motion": "bends SeO₃ groups"}, {"frequency_cm-1": 505, "symmetry": "B1 (∥ a)", "relative_intensity": 27, "raman_active": true, "kinetic_energy": "O 73%, Se 18%", "motion": "bends SeO₃ groups"}, {"frequency_cm-1": 508, "symmetry": "A1 (∥ c)", "relative_intensity": 2, "raman_active": true, "kinetic_energy": "O 81%, Se 18%", "motion": "bends SeO₃ groups"}, {"frequency_cm-1": 513, "symmetry": "A1 (∥ c)", "relative_intensity": 11, "raman_active": true, "kinetic_energy": "O 73%, Se 17%", "motion": "bends SeO₃ groups"}, {"frequency_cm-1": 516, "symmetry": "B1 (∥ a)", "relative_intensity": 1, "raman_active": true, "kinetic_energy": "O 85%", "motion": "bends SeO₃ groups"}, {"frequency_cm-1": 537, "symmetry": "B2 (∥ b)", "relative_intensity": 2, "raman_active": true, "kinetic_energy": "O 75%", "motion": "bends SeO₃ groups"}, {"frequency_cm-1": 539, "symmetry": "A2", "relative_intensity": null, "raman_active": true, "kinetic_energy": "O 75%", "motion": "bends SeO₃ groups"}, {"frequency_cm-1": 649, "symmetry": "A1 (∥ c)", "relative_intensity": 11, "raman_active": true, "kinetic_energy": "O 82%, Se 18%", "motion": "stretches Se–O antisymmetrically"}, {"frequency_cm-1": 650, "symmetry": "B2 (∥ b)", "relative_intensity": 100, "raman_active": true, "kinetic_energy": "O 82%, Se 17%", "motion": "stretches Se–O antisymmetrically"}, {"frequency_cm-1": 654, "symmetry": "B1 (∥ a)", "relative_intensity": 2, "raman_active": true, "kinetic_energy": "O 81%, Se 18%", "motion": "stretches Se–O antisymmetrically"}, {"frequency_cm-1": 656, "symmetry": "A2", "relative_intensity": null, "raman_active": true, "kinetic_energy": "O 80%, Se 19%", "motion": "stretches Se–O antisymmetrically"}, {"frequency_cm-1": 658, "symmetry": "B2 (∥ b)", "relative_intensity": 9, "raman_active": true, "kinetic_energy": "O 83%, Se 17%", "motion": "stretches Se–O antisymmetrically"}, {"frequency_cm-1": 659, "symmetry": "A1 (∥ c)", "relative_intensity": 0, "raman_active": true, "kinetic_energy": "O 82%, Se 18%", "motion": "stretches Se–O antisymmetrically"}, {"frequency_cm-1": 666, "symmetry": "B1 (∥ a)", "relative_intensity": 4, "raman_active": true, "kinetic_energy": "O 82%, Se 18%", "motion": "stretches Se–O antisymmetrically"}, {"frequency_cm-1": 668, "symmetry": "A2", "relative_intensity": null, "raman_active": true, "kinetic_energy": "O 82%, Se 18%", "motion": "stretches Se–O antisymmetrically"}, {"frequency_cm-1": 691, "symmetry": "A1 (∥ c)", "relative_intensity": 23, "raman_active": true, "kinetic_energy": "O 83%, Se 17%", "motion": "stretches Se–O antisymmetrically"}, {"frequency_cm-1": 693, "symmetry": "A2", "relative_intensity": null, "raman_active": true, "kinetic_energy": "O 83%, Se 17%", "motion": "stretches Se–O antisymmetrically"}, {"frequency_cm-1": 707, "symmetry": "B1 (∥ a)", "relative_intensity": 42, "raman_active": true, "kinetic_energy": "O 83%, Se 17%", "motion": "stretches Se–O antisymmetrically"}, {"frequency_cm-1": 707, "symmetry": "B2 (∥ b)", "relative_intensity": 21, "raman_active": true, "kinetic_energy": "O 82%, Se 17%", "motion": "stretches Se–O antisymmetrically"}, {"frequency_cm-1": 708, "symmetry": "A1 (∥ c)", "relative_intensity": 31, "raman_active": true, "kinetic_energy": "O 83%, Se 17%", "motion": "stretches Se–O antisymmetrically"}, {"frequency_cm-1": 769, "symmetry": "B2 (∥ b)", "relative_intensity": 0, "raman_active": true, "kinetic_energy": "O 84%, Se 16%", "motion": "stretches Se–O antisymmetrically"}, {"frequency_cm-1": 777, "symmetry": "A2", "relative_intensity": null, "raman_active": true, "kinetic_energy": "O 84%, Se 16%", "motion": "stretches Se–O antisymmetrically"}, {"frequency_cm-1": 788, "symmetry": "B1 (∥ a)", "relative_intensity": 0, "raman_active": true, "kinetic_energy": "O 85%", "motion": "stretches Se–O antisymmetrically"}, {"frequency_cm-1": 801, "symmetry": "B1 (∥ a)", "relative_intensity": 0, "raman_active": true, "kinetic_energy": "O 92%", "motion": "stretches Se–O symmetrically"}, {"frequency_cm-1": 801, "symmetry": "A1 (∥ c)", "relative_intensity": 2, "raman_active": true, "kinetic_energy": "O 91%", "motion": "stretches Se–O symmetrically"}, {"frequency_cm-1": 802, "symmetry": "B2 (∥ b)", "relative_intensity": 0, "raman_active": true, "kinetic_energy": "O 91%", "motion": "stretches Se–O symmetrically"}, {"frequency_cm-1": 805, "symmetry": "A2", "relative_intensity": null, "raman_active": true, "kinetic_energy": "O 91%", "motion": "stretches Se–O symmetrically"}, {"frequency_cm-1": 813, "symmetry": "B1 (∥ a)", "relative_intensity": 0, "raman_active": true, "kinetic_energy": "O 91%", "motion": "stretches Se–O"}, {"frequency_cm-1": 813, "symmetry": "A2", "relative_intensity": null, "raman_active": true, "kinetic_energy": "O 92%", "motion": "stretches Se–O symmetrically"}, {"frequency_cm-1": 815, "symmetry": "A1 (∥ c)", "relative_intensity": 0, "raman_active": true, "kinetic_energy": "O 92%", "motion": "stretches Se–O symmetrically"}, {"frequency_cm-1": 815, "symmetry": "B2 (∥ b)", "relative_intensity": 0, "raman_active": true, "kinetic_energy": "O 92%", "motion": "stretches Se–O symmetrically"}]}, "ground_state": {"method": "r²SCAN+U", "program": "dft", "energy_above_hull_meV_per_atom": 0, "magnetic_order": "antiferromagnetic"}, "notes_on_the_results": {"notes": ["The Born charges, as means over directions and each element's atoms, are 1.28 for Ag, 4.16 for Fe, 3.08 for Se and −1.94 for O. A line's dipole needn't follow from the mean Born charges, since their principal values run from 0.81 to 1.69 for Ag, from 1.61 to 3.88 for Se and from −3.70 to −0.88 for O."]}, "run_times": {"this_property": ["r²SCAN+U finite-difference Γ-point phonons with their ground state (40 atoms, 30 k-points, spin-polarised): 85 min on 16 vCPUs (Intel Xeon).", "r²SCAN+U single point with Berry-phase polarisation, 61 runs (40 atoms, 72 k-points, spin-polarised): 49 s to 3.5 min each on 16 vCPUs, summing to 2.2 h.", "HSE06 single point (40 atoms, 8 k-points, spin-polarised): 2.7 min on 16 vCPUs (Intel Xeon).", "HSE06 DFPT permittivity and Born charges with their ground state (40 atoms, 8 k-points, further k-points of its own for the field's response, spin-polarised): 27 min on 32 vCPUs (Intel Xeon).", "Together these used 73 vCPU-hours."]}}